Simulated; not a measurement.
{"formula": "Co2Ni8Zn", "space_group": "C2/m", "property": "magnetic moments under pressure", "method": {"name": "r²SCAN, from cells of slightly less and more volume with the shape and atoms relaxed, at 0 K", "program": "dft", "known_error": "In our tests of r²SCAN on three strongly magnetic metals, the net moment's fall with pressure was within 12% of the measured one in two of them, but three times too small in YFe₂, and in 29 crystals whose d ln m/d ln V was 1 or more, another meta-GGA found no magnetic order in half, and typically differed by a factor of two in the rest."}, "notes": ["The remaining notes are on the crystal's structure and ground state.", "r²SCAN puts the magnetic metals Cr, Fe and Co too low in energy beside many of their compounds, so one that has been made can seem unstable, most of all where that element is among its competing phases.", "r²SCAN can give a metal moments that are too large, or that the real one lacks, and can choose the wrong order."], "structure": {"cell": {"a": 12.651, "b": 3.516, "c": 5.485, "beta": 104.46}, "sites": [["Co", "4i", 0.2708, 0, 0.3643], ["Ni", "4i", 0.0916, 0, 0.4584], ["Ni", "4i", 0.1836, 0, 0.909], ["Ni", "4i", 0.3619, 0, 0.8131], ["Ni", "4i", 0.452, 0, 0.2776], ["Zn", "2a", 0, 0, 0]], "relaxed_in": "r²SCAN", "starting_structure": "a calculated one from the Alexandria database"}, "values": {"log_moment_slope_with_log_volume": 0.77, "hydrostatic_bulk_modulus_GPa": 206}, "ground_state": {"method": "r²SCAN", "program": "dft", "energy_above_hull_meV_per_atom": 19, "magnetic_order": "ferromagnetic"}, "notes_on_the_results": {"notes": ["With 2% less and more volume (steps of 0.02 in ln V), and the shape and atoms relaxed, in the same magnetic order, the pressure changes by +4.32 and −3.91 GPa, which is a bulk modulus of 206 GPa. Each 1% of volume changes a by 0.33%, b by 0.38% and c by 0.28%, and the angles too.", "The integral of the spin density's size, which is 0.98 μB per atom, changes by −1.51% when squeezed and by +1.58% when stretched, so d ln m/d ln V is 0.77. The net moment changes by −0.114 and +0.123 μB per formula unit."]}, "run_times": {"this_property": ["r²SCAN relaxation in a fixed cell, 9 runs (11 atoms, 800 k-points, spin-polarised): from 27 s (2 steps) to 1.8 min (3 steps) on 16 vCPUs, summing to 8.8 min."]}}